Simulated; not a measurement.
{"formula": "C14H22N2NiO4S4", "space_group": "P-1", "property": "refractive index and optical absorption", "method": {"name": "r²SCAN+rVV10 by independent particles, moved to HSE06's gap, without excitons, local fields, phonons or spin–orbit coupling", "program": "dft"}, "notes": ["The onsets rest on HSE06's gap, which is too narrow in such crystals, and leave out excitons, which lower a real edge and so take back much of that error, or reverse it. In our two tests, that gap lay 0.3 and 0.4 eV above the measured edge of absorption.", "Coordinates of k are in the reciprocal axes of the conventional cell."], "caution": "Some of these results are doubtful; see the notes after them.", "structure": {"cell": {"a": 7.489, "b": 7.804, "c": 8.447, "alpha": 100.5, "beta": 97.98, "gamma": 104.64}, "sites": [["N", "2i", 0.3139, 0.2949, 0.7673], ["H", "2i", 0.0902, 0.0652, 0.7552], ["H", "2i", 0.1015, 0.1431, 0.5708], ["H", "2i", 0.1968, 0.8574, 0.5526], ["H", "2i", 0.2355, 0.3806, 0.8077], ["H", "2i", 0.3386, 0.3929, 0.5558], ["H", "2i", 0.3435, 0.7436, 0.2917], ["H", "2i", 0.3712, 0.959, 0.7309], ["H", "2i", 0.3559, 0.0652, 0.4003], ["H", "2i", 0.3647, 0.6804, 0.4799], ["H", "2i", 0.4005, 0.2829, 0.8688], ["H", "2i", 0.4794, 0.4879, 0.2707], ["Ni", "1a", 0, 0, 0], ["C", "2i", 0.0533, 0.6222, 0.8545], ["C", "2i", 0.1845, 0.1158, 0.6754], ["C", "2i", 0.2454, 0.7312, 0.9623], ["C", "2i", 0.2961, 0.9864, 0.6217], ["C", "2i", 0.4367, 0.0619, 0.5182], ["C", "2i", 0.4346, 0.3782, 0.6593], ["C", "2i", 0.4462, 0.7429, 0.397], ["O", "2i", 0.0318, 0.4644, 0.7828], ["O", "2i", 0.3707, 0.6553, 0.9735], ["S", "2i", 0.1197, 0.2685, 0.1585], ["S", "2i", 0.2705, 0.9524, 0.0576]], "relaxed_in": "r²SCAN+rVV10", "starting_structure": "a measured one from the Crystallography Open Database"}, "values": {"refractive_index_at_long_wavelengths": 1.84, "electronic_permittivity": 3.4, "refractive_index_at_589_nm": 1.95, "refractive_index_at_589_nm_by_polarisation": {"at 22° from c": 1.64, "at 44° from a": 1.82, "at 28° from b": 2.32}, "birefringence_at_long_wavelengths": 0.494, "birefringence_at_589_nm": 0.685, "abbe_number": null, "onset_of_direct_absorption_at_1_per_μm_eV": 2.79, "onset_above_band_gap_eV": 0.12, "onset_of_direct_absorption_at_10_per_μm_eV": 2.87, "direct_absorption_at_589_nm_per_μm": 0, "efficiency_of_an_ideal_solar_cell_0.5_μm_thick_by_direct_absorption_percent": 6.5}, "ground_state": {"method": "r²SCAN+rVV10", "program": "dft", "energy_above_hull_meV_per_atom": 131, "magnetic_order": "none"}, "notes_on_the_results": {"notes": ["The shift to HSE06's gap, of 1.35 eV, is probably set by d or f levels. It would then be false for the other transitions, and this spectrum far from the real one.", "Every transition is moved up by 1.35 eV, which makes the least direct gap 2.72 eV, as in HSE06. The band gap in HSE06 is 2.67 eV, and without phonons nothing is absorbed between the two.", "The transition across r²SCAN+rVV10's least direct gap, at the zone-boundary point k = (0.5, 0, −0.5), is weak: its Kane energy 2|p|²/m is 0.01 eV, as a mean over polarisations. The first transition at that point whose mean Kane energy is 1 eV or more lies 2.65 eV higher.", "Some polarisation reaches 1 per μm at 2.77 eV, and each has done so by 2.91 eV. But they don't all reach it at once until 4.95 eV.", "Up to 10 eV, the mean ε₂, smoothed by 0.1 eV, has 6 peaks, of which the lowest in energy and the most prominent are 3.4 at 3.0 eV, 3.5 at 5.1 eV, 2.2 at 5.9 eV and 2.9 at 7.3 eV.", "The mean index rises by 0.1566 from 656 to 486 nm, for an Abbe number of 6.1, which doesn't count, since the crystal absorbs at or near those wavelengths.", "Sunlight (AM1.5G) offers 4.3 mA/cm² above the band gap of 2.67 eV, of which a film 500 nm thick on a mirror, with no reflection at its front, absorbs 3.0. With only the radiative loss of a perfect absorber with that gap, a film's efficiency would be 6.5%.", "If this gap lies between the filled and the empty d levels of Ni, HSE06 may overstate it, since in pyrite it sets such levels over 1 eV farther apart than GW does (Zhang and Jiang, 2021, Front. Chem. 9, 747972). The onsets would then be too high, and the index too low.", "The remaining notes are on the crystal's structure and ground state.", "In our tests on crystals of molecules, so narrow a gap in r²SCAN+rVV10 was typically 40 to 50% narrower than HSE06's."], "on_the_method": {"known_error": "In our test on pyrite, in which so large a shift was set by d levels, this method put the edge of absorption over 1 eV too high."}}, "run_times": {"this_property": ["HSE06 single point with band energies (47 atoms, 36 k-points, bands at 6 k-points): 53 s on 32 vCPUs (Intel Xeon).", "r²SCAN+rVV10 single point with independent-particle optics (47 atoms, 48 k-points, 195 bands, k·p interpolation between the k-points): 61 s on 16 vCPUs (Intel Xeon).", "r²SCAN+rVV10 single point with independent-particle optics (47 atoms, 48 k-points, 1 k-point for the optics, 62 empty bands): 51 s on 16 vCPUs (Intel Xeon).", "Together these used 58 vCPU-minutes."]}}